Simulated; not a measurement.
{"formula": "MgZnNiF6", "space_group": "P-31c", "property": "refractive index and optical absorption", "method": {"name": "r²SCAN+U by independent particles, moved to HSE06's gap, without excitons, local fields, phonons or spin–orbit coupling", "program": "dft", "known_error": "We have no test on magnets, and in our tests on 54 other crystals with direct gaps over 1.2 eV, it missed the refractive index measured below the gap by 3% on average."}, "notes": ["In a magnet one shift for all transitions is crude, and those within an ion's own shell, which colour many such crystals, are missing.", "The onsets share the error of HSE06's gap. In our tests on 44 magnetic insulators of 3d metals, HSE06 missed the measured gap, mostly an edge of absorption, by 0.7 eV on average, and was usually too wide.", "The remaining notes are on the crystal's structure and ground state.", "In our tests on five chlorides and bromides, the gap in r²SCAN with a U was up to 1.5 eV too narrow. We have tested no fluoride, whose gap may be several eV too narrow.", "r²SCAN+U can choose the wrong magnetic order, or give one to a crystal that really has none."], "values": {"refractive_index_at_long_wavelengths": 1.49, "electronic_permittivity": 2.23, "refractive_index_at_589_nm": 1.5, "refractive_index_at_589_nm_by_polarisation": {"across c": 1.51, "along c": 1.49}, "birefringence_at_long_wavelengths": 0.019, "birefringence_at_589_nm": 0.019, "abbe_number": 83, "onset_of_direct_absorption_at_1_per_μm_eV": 6.59, "onset_above_band_gap_eV": 0.06, "onset_of_direct_absorption_at_10_per_μm_eV": 7.26, "direct_absorption_at_589_nm_per_μm": 0, "efficiency_of_an_ideal_solar_cell_0.5_μm_thick_by_direct_absorption_percent": 0.0}, "structure": {"cell": {"a": 5.09, "c": 8.765}, "sites": [["Mg", "2c", "1/3", "2/3", 0.25], ["Zn", "2d", "2/3", "1/3", 0.25], ["Ni", "2b", 0, 0, 0], ["F", "12i", 0.0068, 0.3361, 0.1286]], "relaxed_in": "r²SCAN+U (U = 2.4 eV on Ni)", "starting_structure": "a calculated one from the Alexandria database"}, "ground_state": {"method": "r²SCAN+U", "program": "dft", "energy_above_hull_meV_per_atom": 41, "magnetic_order": "antiferromagnetic"}, "notes_on_the_results": {"notes": ["Every transition is moved up by 1.20 eV, which makes the least direct gap 6.55 eV, as in HSE06. The band gap in HSE06 is 6.52 eV, and without phonons nothing is absorbed between the two.", "The transition across r²SCAN+U's least direct gap, at M, is forbidden or nearly so: its Kane energy 2|p|²/m is under 0.01 eV. No transition at that point up to 3.0 eV higher has a mean Kane energy of 1 eV.", "The polarisations' onsets lie close together: their spread, from where one reaches 1 per μm to where all do, is 0.03 eV.", "Up to 14 eV, the mean ε₂, smoothed, has peaks of 0.39 at 7.3 eV, 1.5 at 9.4 eV and 1.2 at 11.3 eV."]}, "run_times": {"this_property": ["HSE06 single point with band energies (18 atoms, 48 k-points, bands at 3 k-points, spin-polarised): 57 s on 16 vCPUs (AMD EPYC).", "r²SCAN+U single point with independent-particle optics, 2 runs (18 atoms, 320 k-points, spin-polarised): 37 s (1 k-point for the optics, 41 empty bands) and 10 min (57 empty bands) on 16 vCPUs (AMD EPYC).", "Together these used 3.1 vCPU-hours."]}}